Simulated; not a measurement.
{"defect": "interstitial O", "place": "5.7 Å into the amorphous SiO₂ from interface 2, the N face, (000-1), of Al₀.₂₅Ga₀.₇₅N under SiO₂", "stack": "SiO₂ on the polar faces of Al₀.₂₅Ga₀.₇₅N", "series": ["interstitial O in a stack of SiO₂ on the polar faces of Al₀.₂₅Ga₀.₇₅N, by its depth at interface 2, the N face, (000-1), of Al₀.₂₅Ga₀.₇₅N under SiO₂"], "model": "The clean cell has 266 atoms and is 11.5 × 11.5 Å in the plane. It repeats 12 Å of Al₀.₂₅Ga₀.₇₅N and 13 Å of amorphous SiO₂, with no vacuum. In the plane the Al₀.₂₅Ga₀.₇₅N has r²SCAN's lattice constant of GaN (a = 3.184 Å). About a quarter of each plane's cations are Al, at random, but its band edges are an ordered alloy's. The film is one small, fully bonded network of about 2.3 g/cm³, which stands in for the glass. Interface 1 has nine Ga–O and three Al–O bonds to the film. Interface 2 has seven N–Si and four N–Ga bonds to the film, with four Ga atoms in the film beside it. Both faces' bonding was chosen by counting electrons, to fill every bond and to offset the crystal's polarisation. The cell has one threefold Al atom and three threefold O atoms. The cell began with the bonds of a model of SiO₂ on the polar faces of GaN. That is one of 48 networks that were annealed by switching bonds under a model of springs, with six H atoms on chosen sorts of site. The learned potential PET-MAD relaxed the lowest, and r²SCAN chose among eight for a low energy, a clean gap, a small field in the channel and a usual density. The cell was aged until 47 anneals and pushes with PET-MAD proposed nothing that r²SCAN put 0.01 eV lower. r²SCAN then relaxed its atoms and its period. A real interface has many local structures, and this is only one.", "method": "Plane-wave PAW DFT in our DFT code, with waves that fade out about a cutoff of 510 eV and end at 561, the one k-point (¼, ¼, ¼) and 0.01 eV of Gaussian smearing. The meta-GGA r²SCAN and the screened hybrid HSE06 each relaxed all the atoms, at a fixed lattice. The learned potential PET-MAD, which knows no charge, relaxed 76 starts near this site and proposed 31 forms. Rough neutral single points, and then the relaxed states' orbitals, suggested which charges could be stable with the Fermi level between about -0.8 and 5.3 eV on HSE06's scale below. No charge past ±4 was tried, nor past ±2 in a cell that differs from the clean one only by an O atom or an added H. r²SCAN relaxed the likeliest forms, and some that were built by rule, with the charge +2, +1, 0, −1 or −2. In each charge that it held, it also relaxed any new form among the lowest two that another learned potential found from those forms and 32 or more distortions. That search had two rounds, whose starts and forms are counted together, repeats included. The second had more and other distortions, and handed up to twice as many forms to r²SCAN. HSE06 relaxed the lowest of them and further starts, with the charge +2, +1, 0, −1 or −2. Each charge's lowest state was then solved again, in every functional, with a free spin and a search for lower electronic states. A charge counts only if it stays at the defect. Its periodic images are removed by this study's own solution of Komsa and Pasquarello's model, with a Gaussian charge and a fitted dipole between layers of calculated permittivity, lined up at the far atoms. As a check, HSE06 relaxed each state again in a cell of twice the area, without that search. A layer's band edges are calculated apart, in the same functional on a k-mesh, and lined up by the potential at its inner atoms. They are the bulk material's, and lack a thin layer's confinement, though a monolayer's are those of the lone sheet. A crystal's have r²SCAN's shift from spin–orbit coupling, which nothing else has, and a glass's lie in the tails of its bands. No energy has vibrations or temperature.", "known_errors": "Against 10 measured levels of dangling bonds at Si and SiC under SiO₂, HSE06 was 0.58 eV off on average (28% of the gap). That failed our check, as it did no better between like cases than predicting no change. On Si its +1/0 levels were on average 0.31 eV too low (28%), and its 0/−1 levels 0.13 eV too high (12%). On SiC those of a C adatom over a second-layer C, which may not be the measured centre, were 2.01 eV too high (62%). On the hollow site, which was tried afterwards, its +1/0 level was 0.43 eV too low (13%), and its 0/−1 level 0.92 eV too high (28%). Against 46 measured levels of main-group defects in bulk crystals, placed in the middle of such stacks' channels, HSE06 gave a value for 43, and was 0.13 eV off on average (7% of the gap). That missed our marks, but beat predicting no change between like cases. Against 24 measured levels of transition metals placed likewise, HSE06 was 0.18 eV off on average (13% of the gap). That passed our check. Against 9 measured levels in insulators, which are less surely assigned, HSE06 gave a value for 7, and was 0.54 eV off on average (8% of the insulator's calculated gap), mostly too low. That missed our marks, but beat predicting no change between like cases. Against 36 measured valence offsets at insulators, HSE06 was 0.73 eV off on average (36% of their size), mostly too low. That missed our marks, but beat predicting no change between like cases. HSE06's isotropic hyperfine couplings were a median of 22% from 9 measured ones. That missed our marks, but beat predicting no change between like cases. This stack's HSE06 barrier for holes from Al₀.₂₅Ga₀.₇₅N into amorphous SiO₂, at its (0001) face, is 2.27 eV (70%) under one laboratory's measurement. A 4×4 k-mesh moved r²SCAN's formation energies of seven defects by up to 0.03 eV (about 1%) in a stack on Si that is 12 Å wide, and a Si vacancy's by 0.18 eV (about 5%) in one of 11 Å. The search for forms had one round unless the method says two, and it can miss a lower one, above all in a glass. After one round, a harder search put some charge over 0.1 eV lower in r²SCAN in 18 of 70 random defects, by 0.55 eV on average (19% of those formation energies) and up to 1.3. After two, a third round did so in 8 of 50 others, by 0.47 eV on average (23% of those formation energies) and up to 1.0. A state with fewer than two unpaired electrons had our DFT code's light search for lower electronic states, and its standard one lowered none of 180 such states. In 139 defects, VASP's r²SCAN levels on the same structures differed by 0.02 eV on average (0.8% of the first layer's HSE06 gap).", "notes": ["In HSE06 these atoms have left their sites in the clean stack, by up to 2.0 Å: in charge −2, Ga169. The energies and levels of such a charge include that rearrangement.", "In HSE06's charge −2 the added atom has pushed one of the stack's own over 2 Å away. The place given is the added atom's, and the trap may lie several Å from it.", "A cell of twice the area moves HSE06's energy of charge −2 by +0.41 eV, so the values aren't converged to better than that.", "The defect may have further levels in its own layer's wider gap, since a charge whose orbital lies in the bands of Al₀.₂₅Ga₀.₇₅N can't be kept on it here.", "In charge −2 it lies 4.3 Å into the amorphous SiO₂ from interface 2, the N face, (000-1), of Al₀.₂₅Ga₀.₇₅N under SiO₂."], "conventions": "Edges, levels and orbitals count from each functional's own valence edge of Al₀.₂₅Ga₀.₇₅N, where that layer comes nearest to the defect. A formation energy has the Fermi level there, and exchanges atoms with O₂ molecules. Atoms keep their numbers in the clean stack. The near atoms' places count from the defect's centre, with z across the layers. Each is at its periodic image nearest that, so a bond may cross the cell's edge. An IAO charge is an atom's charge in our DFT code's intrinsic atomic orbitals. A distortion includes any shift of whole layers against each other, which so small a cell can exaggerate.", "band_edges_eV": {"HSE06": {"Al₀.₂₅Ga₀.₇₅N": {"valence": 0.0, "conduction": 3.72}, "amorphous SiO₂": {"valence": -0.83, "conduction": 6.64}}, "HISS": {"Al₀.₂₅Ga₀.₇₅N": {"valence": 0.0, "conduction": 4.6}, "amorphous SiO₂": {"valence": -1.07, "conduction": 7.47}}, "TASK": {"Al₀.₂₅Ga₀.₇₅N": {"valence": 0.0, "conduction": 3.68}, "amorphous SiO₂": {"valence": -0.68, "conduction": 7.82}}, "r²SCAN": {"Al₀.₂₅Ga₀.₇₅N": {"valence": 0.0, "conduction": 2.9}, "amorphous SiO₂": {"valence": -0.57, "conduction": 5.79}}, "G₀W₀ from HSE06, in the bulk crystal, on HSE06's scale, with no like correction to the defect's levels": {"known_error": "G₀W₀'s edges aren't shown to be better than the hybrids'. It has no vertex terms or vibrations, its gap of Si is 1.41 eV, or 26% over the 1.12 measured at room temperature, and a start from r²SCAN made seven crystals' gaps 6 to 15% narrower.", "Al₀.₂₅Ga₀.₇₅N": {"valence": -0.83, "conduction": 3.65}}}, "lowest held charges as the Fermi level rises through the gap of Al₀.₂₅Ga₀.₇₅N": {"HSE06": ["+1", "0", "−2"], "HISS": ["+1", "0", "−2"], "TASK": ["0", "−2"], "r²SCAN": ["0", "−2"]}, "charge_transition_levels": [{"charges": "+1/0", "eV": {"HSE06": 0.4, "HISS": 0.75, "TASK": -0.25, "r²SCAN": -0.11}, "against Al₀.₂₅Ga₀.₇₅N": {"in the gap": ["HSE06", "HISS"], "under the valence edge": ["TASK", "r²SCAN"]}, "in_HSE06": {"both_charges_can_be_the_lowest": true, "note": "The two charges differ in their bonds, so the distortion and any relaxation energy include that rebonding, which may have a barrier.", "from the edges of Al₀.₂₅Ga₀.₇₅N, eV": {"over_valence": 0.4, "under_conduction": 3.32}, "from the edges of amorphous SiO₂, eV": {"over_valence": 1.23, "under_conduction": 6.24}, "at the fixed atoms of charge +1": {"vertical_level_eV": 2.48, "relaxation_energy_eV": 2.08}, "eV in a cell of twice the area": 0.43}}, {"charges": "0/−2", "eV": {"HSE06": 2.42, "HISS": 2.81, "TASK": 1.77, "r²SCAN": 1.83}, "against Al₀.₂₅Ga₀.₇₅N": {"in the gap": ["HSE06", "HISS", "TASK", "r²SCAN"]}, "in_HSE06": {"both_charges_can_be_the_lowest": true, "mass_weighted_distortion_angstrom_root_u": 29.8, "note": "The two charges differ in their bonds, so the distortion and any relaxation energy include that rebonding, which may have a barrier.", "from the edges of Al₀.₂₅Ga₀.₇₅N, eV": {"over_valence": 2.42, "under_conduction": 1.3}, "from the edges of amorphous SiO₂, eV": {"over_valence": 3.25, "under_conduction": 4.22}, "eV in a cell of twice the area": 2.62}}], "charge_states": [{"charge": "+1", "formation_energy_eV": {"HSE06": 0.97, "HISS": 0.66, "r²SCAN": 1.39}, "in_HSE06": {"net_spin_moment_mu_B": 1, "atoms": [{"atom": "O267", "bonds_angstrom": {"O234": 1.299, "Si190": 1.797}, "bond_angles_degrees": [122.0], "iao_charge": -0.18}, {"atom": "O234", "bonds_angstrom": {"O267": 1.299, "Si202": 1.85}, "bond_angles_degrees": [106.3], "iao_charge": -0.18, "iao_charge_in_the_clean_stack": -0.93}, {"atom": "Ga142", "bonds_angstrom": {"N135": 1.898, "N121": 1.899, "N126": 1.907}, "bond_angles_degrees": [113.4, 115.9, 118.1], "iao_charge": 1.0, "iao_charge_in_the_clean_stack": 0.99}, {"atom": "O154", "bonds_angstrom": {"Si178": 1.628, "Al144": 1.811}, "bond_angles_degrees": [134.1], "iao_charge": -0.91, "iao_charge_in_the_clean_stack": -0.86}, {"atom": "Si190", "bonds_angstrom": {"O231": 1.572, "O264": 1.574, "O236": 1.598, "O267": 1.797}, "bond_angles_degrees": [97.5, 102.2, 110.4, 112.5, 112.7, 118.8], "iao_charge": 1.86, "iao_charge_in_the_clean_stack": 1.85}], "new_bonds_angstrom": {"Si190–O267": 1.8, "O234–O267": 1.3}, "broken_bonds_angstrom": {"Ga142–O154": 2.73, "Si190–O234": 2.72}, "largest_move_of_a_host_atom_angstrom": {"within 5 Å": 0.93, "beyond": 0.45}, "hirshfeld_spins": {"O234": 0.46, "O267": 0.45}, "hyperfine_couplings_MHz": [{"atom": "O234", "isotope": "O-17", "isotropic": -50.5, "principal_values": [-227.2, 35.6, 40.0]}, {"atom": "O267", "isotope": "O-17", "isotropic": -51.7, "principal_values": [-226.1, 33.5, 37.5]}, {"atom": "O252", "isotope": "O-17", "isotropic": -2.9, "principal_values": [-17.1, 4.1, 4.3]}, {"atom": "Si202", "isotope": "Si-29", "isotropic": 13.5, "principal_values": [11.6, 14.2, 14.6]}], "localised_orbitals": [{"eV": 1.17, "spin": "down", "filling": 0.0, "share_on_the_near_atoms": 0.99, "largest_shares": {"O234": 0.44, "O267": 0.44}}], "included_correction_for_periodic_images_eV": 0.17, "near_atoms_angstrom": {"O234": [0.06, 1.01, -0.26], "O267": [0.94, 0.31, 0.39], "Si190": [1.57, -1.25, -0.24], "O212": [-1.15, -1.28, 1.28], "Si202": [-0.97, 1.87, 1.02], "O264": [1.33, -1.1, -1.78], "O252": [-2.24, 0.93, 0.74], "Si193": [-2.41, -0.69, 0.48], "O236": [0.91, -2.47, 0.54], "O244": [-0.02, 1.73, 2.27], "O224": [-2.45, -1.06, -1.09], "Si183": [-0.45, -2.73, 1.45], "O158": [1.4, -0.48, 2.86], "O231": [3.08, -1.03, 0.16], "Si186": [0.89, 0.94, 3.36], "O248": [-1.25, 3.4, 0.76], "Si181": [1.63, -0.84, -3.37], "Si178": [-0.73, -2.51, -4.51], "O154": [-0.88, -2.02, -6.06], "Al144": [0.05, -2.36, -7.57], "Ga142": [-2.84, -1.63, -7.91], "N121": [-2.39, 0.17, -8.29], "N126": [-1.58, -2.99, -8.37], "N135": [-4.64, -2.13, -8.25]}}, "change of HSE06's formation energy in a cell of twice the area, eV": -0.02}, {"charge": "0", "formation_energy_eV": {"HSE06": 1.36, "HISS": 1.41, "r²SCAN": 1.28}, "in_HSE06": {"net_spin_moment_mu_B": 0, "atoms": [{"atom": "O267", "bonds_angstrom": {"O234": 1.443, "Si190": 1.643}, "bond_angles_degrees": [120.9], "iao_charge": -0.51}, {"atom": "Si190", "bonds_angstrom": {"O231": 1.586, "O264": 1.604, "O236": 1.622, "O267": 1.643}, "bond_angles_degrees": [100.8, 106.4, 109.0, 110.9, 113.0, 116.6], "iao_charge": 1.86, "iao_charge_in_the_clean_stack": 1.85}, {"atom": "O234", "bonds_angstrom": {"O267": 1.443, "Si202": 1.68}, "bond_angles_degrees": [91.1], "iao_charge": -0.47, "iao_charge_in_the_clean_stack": -0.93}], "new_bonds_angstrom": {"Si190–O267": 1.64, "O234–O267": 1.44}, "broken_bonds_angstrom": {"Si190–O234": 2.69}, "largest_move_of_a_host_atom_angstrom": {"within 5 Å": 0.78, "beyond": 0.25}, "localised_orbitals": [{"eV": 0.08, "spin": "both", "filling": 1.0, "share_on_the_near_atoms": 0.92, "largest_shares": {"O234": 0.46, "O267": 0.34}}], "included_correction_for_periodic_images_eV": 0.0, "near_atoms_angstrom": {"O267": [0.0, 0.0, 0.0], "O234": [0.11, 1.38, -0.41], "Si190": [1.19, -1.08, -0.34], "Si202": [-0.85, 1.87, 0.87], "O236": [0.69, -2.36, 0.52], "O252": [-2.21, 0.98, 0.79], "O212": [-1.6, -1.49, 1.47], "Si193": [-2.52, -0.58, 0.5], "O264": [1.2, -1.36, -1.92], "O231": [2.61, -0.49, 0.02], "O244": [0.04, 1.74, 2.2], "O224": [-2.47, -1.06, -1.07], "Si183": [-0.6, -2.75, 1.46], "O158": [1.4, -0.49, 2.84], "Si186": [0.88, 0.95, 3.31], "O248": [-1.22, 3.44, 0.75], "Si181": [1.55, -0.89, -3.42]}}, "change of HSE06's formation energy in a cell of twice the area, eV": 0.02, "higher_forms_without_the_electronic_search": {"r²SCAN": [{"eV_higher": 0.21, "net_spin_moment_mu_B": 0, "new_bonds_angstrom": {"Si190–O267": 1.64, "O236–O267": 1.46}, "broken_bonds_angstrom": {"Si190–O236": 2.65}}, {"eV_higher": 0.27, "net_spin_moment_mu_B": 0, "new_bonds_angstrom": {"Si190–O267": 1.66, "O234–O267": 1.46}, "broken_bonds_angstrom": {"Si190–O234": 2.66}}, {"eV_higher": 0.3, "net_spin_moment_mu_B": 0, "new_bonds_angstrom": {"Si190–O267": 1.63, "Si202–O267": 1.63, "O234–O252": 1.49}, "broken_bonds_angstrom": {"Si190–O234": 4.02, "Si202–O252": 2.39}}, {"eV_higher": 0.9, "net_spin_moment_mu_B": 0, "new_bonds_angstrom": {"Si194–O267": 1.64, "O231–O267": 1.48}, "broken_bonds_angstrom": {"Si194–O231": 2.39}}]}}, {"charge": "−2", "formation_energy_eV": {"HSE06": 6.21, "HISS": 7.04, "r²SCAN": 4.93}, "in_HSE06": {"net_spin_moment_mu_B": 0, "atoms": [{"atom": "O267", "bonds_angstrom": {"Ga169": 1.719, "Si177": 1.76}, "bond_angles_degrees": [150.2], "iao_charge": -0.85}, {"atom": "N8", "bonds_angstrom": {"Al23": 1.782, "Ga20": 1.833, "Ga26": 1.848}, "bond_angles_degrees": [114.8, 121.6, 122.7], "iao_charge": -1.01, "iao_charge_in_the_clean_stack": -0.94}, {"atom": "Ga169", "bonds_angstrom": {"O267": 1.719, "O171": 1.796, "O170": 1.818}, "bond_angles_degrees": [90.5, 133.2, 134.9], "iao_charge": 1.25, "iao_charge_in_the_clean_stack": 1.15}, {"atom": "O172", "bonds_angstrom": {"Si196": 1.609, "Si192": 1.769}, "bond_angles_degrees": [132.7], "iao_charge": -0.91, "iao_charge_in_the_clean_stack": -0.87}], "new_bonds_angstrom": {"Ga169–O267": 1.72, "O172–Si192": 1.77, "Si177–O267": 1.76}, "broken_bonds_angstrom": {"N8–Ga169": 4.52, "Ga169–O172": 3.5}, "largest_move_of_a_host_atom_angstrom": {"within 5 Å": 2.0, "beyond": 0.63}, "localised_orbitals": [{"eV": 0.6, "spin": "both", "filling": 1.0, "share_on_the_near_atoms": 0.83, "largest_shares": {"O267": 0.34, "O239": 0.29, "O256": 0.06}}, {"eV": 0.77, "spin": "both", "filling": 1.0, "share_on_the_near_atoms": 0.94, "largest_shares": {"O267": 0.45, "O232": 0.21, "O239": 0.1, "O257": 0.07}}, {"eV": 0.99, "spin": "both", "filling": 1.0, "share_on_the_near_atoms": 0.88, "largest_shares": {"O239": 0.3, "O267": 0.25, "O256": 0.18, "O257": 0.09}}], "included_correction_for_periodic_images_eV": 0.35, "near_atoms_angstrom": {"O234": [0.0, 0.56, -0.41], "Si190": [0.91, -0.79, -0.48], "Si202": [-1.06, 1.38, 0.53], "O236": [0.42, -1.99, 0.49], "O244": [-0.67, 1.0, 2.03], "O231": [2.42, -0.33, -0.23], "O264": [0.9, -1.36, -1.98], "O252": [-2.52, 0.76, 0.22], "O212": [-1.96, -1.57, 1.37], "Si193": [-2.9, -0.8, 0.3], "Si183": [-0.77, -2.68, 1.35], "Si186": [0.61, 0.79, 2.97], "O248": [-1.08, 2.99, 0.5], "O158": [1.29, -0.65, 2.89], "O224": [-2.73, -1.45, -1.17], "O171": [1.74, 1.88, 2.72], "Si181": [1.37, -0.99, -3.47], "Ga169": [1.98, 3.66, 2.64], "O267": [2.48, 4.72, 1.38], "O170": [1.11, 3.86, 4.22], "Si177": [3.64, 5.18, 0.14], "Ga20": [2.53, 2.43, 7.14], "O172": [4.81, 4.45, 4.55], "Si196": [-5.45, 3.42, 4.74], "Si192": [5.17, -5.25, 4.5], "N8": [2.91, 4.22, 7.02], "Al23": [1.63, 5.46, 7.17], "Ga26": [4.71, 4.65, 7.06]}}, "change of HSE06's formation energy in a cell of twice the area, eV": 0.41}], "to_add_to_HSE06's_formation_energies_eV": {"with O from amorphous SiO₂ that is in equilibrium with the element Si": 4.29}, "charges_tried_and_not_held": {"HSE06": {"+2": "the charge or a change of bonds went elsewhere in the stack", "−1": "the charge or a change of bonds went elsewhere in the stack"}, "r²SCAN": {"+2": "a hole lay in the stack's own filled states, wholly or in part", "−1": "the charge or a change of bonds went elsewhere in the stack"}}, "agreement_of_the_functionals": {"formation_energies_of_one_sign": "3 of 3"}, "run_times": ["r²SCAN relaxation in our DFT code (266 atoms): 43 s on 16 vCPUs (AMD EPYC).", "search of the defect's forms with the learned potential PET-MAD, 2 runs (267 atoms): 391 s each on 16 vCPUs (AMD EPYC, Intel Xeon).", "r²SCAN single point with a search for lower states in our DFT code (266 atoms): 146 s on 16 vCPUs (AMD EPYC).", "r²SCAN rough single points on the proposed forms in our DFT code, 8 runs (267 atoms): 117 to 189 s each on 16 vCPUs (AMD EPYC 9755, Intel Xeon 6975P-C).", "r²SCAN relaxation in our DFT code, 22 runs (266 to 267 atoms): 12 to 42 s each on one H100.", "relaxations with a learned potential, and not DFT, 5 runs (267 atoms): 8 to 11 s each on one shared H100.", "r²SCAN single point with a search for lower states in our DFT code, 3 runs (267 atoms): 13 to 22 s each on one H100.", "HSE06 relaxation in our DFT code, 12 runs (266 to 533 atoms): 20 to 207 s each on one H100.", "HSE06 single point with a search for lower states in our DFT code (266 atoms): 35 s on one H200.", "HSE06 single point with a search for lower states in our DFT code, 5 runs (267 atoms): 38 to 122 s each on one H100.", "HISS single point with a search for lower states in our DFT code, 4 runs (266 to 267 atoms): 54 to 73 s each on one H100.", "TASK single point with a search for lower states in our DFT code, 3 runs (267 atoms): 13 to 22 s each on one H100.", "TASK single point with a search for lower states in our DFT code (266 atoms): 122 s on 16 vCPUs (AMD EPYC).", "HSE06 relaxation in our DFT code (532 atoms): 41 s on one H200."]}